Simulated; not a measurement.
{"formula": "Ti8GaSb2", "space_group": "C2/m", "property": "Bader charges", "method": {"name": "r²SCAN, with Bader's analysis of the density", "program": "our DFT code", "known_error": "In our tests on over 100 crystals, our DFT code's and VASP's mean charges of an element differed by 0.01 e in the median, and by about 0.3 e at most, in perchlorates, where our DFT code's match a calculation with all the electrons."}, "notes": ["Sites are numbered by element in the order of the structure's list, and are given only where an element's atoms differ by 0.05 e or more.", "A Bader charge is not an oxidation state: in a salt it's usually smaller, and in an alloy it also counts how the atoms share the space.", "Our own script averages the atoms' charges, and gives any maximum of the density on a bond between two like atoms of a non-metal or metalloid to those atoms.", "Electrons between the atoms, as in an electride, count as an atom's unless the density has a maximum there.", "The values leave out spin–orbit coupling.", "The remaining notes are on the crystal's structure and ground state.", "r²SCAN can give a metal moments that are too large, or that the real one lacks, and can choose the wrong order."], "caution": "The crystal's structure or ground state is in some doubt; see the notes after the results.", "structure": {"cell": {"a": 15.521, "b": 3.881, "c": 6.992, "beta": 110.74}, "sites": [["Ti", "4i", 0.0786, 0, 0.4445], ["Ti", "4i", 0.1737, 0, 0.9227], ["Ti", "4i", 0.3593, 0, 0.7938], ["Ti", "4i", 0.4589, 0, 0.2405], ["Ga", "2a", 0, 0, 0], ["Sb", "4i", 0.2926, 0, 0.3372]], "relaxed_in": "r²SCAN", "starting_structure": "a calculated one from the Alexandria database"}, "values": {"mean_charges_e": {"Ti": 0.59, "Ga": -1.52, "Sb": -1.61}, "charges_of_unlike_sites_e": {"Ti1": 0.44, "Ti2": 0.7, "Ti3": 0.71, "Ti4": 0.52}, "mean_basin_volumes_Å3": {"Ti": 14.5, "Ga": 22.8, "Sb": 29.2}}, "ground_state": {"method": "r²SCAN", "program": "our DFT code", "energy_above_hull_meV_per_atom": 77, "magnetic_order": "antiferromagnetic"}, "notes_on_the_results": {"notes": ["The remaining notes are on the crystal's structure and ground state.", "In its magnetic order, a distortion strains the crystal by up to 0.3% and shifts atoms by up to 0.01 Å, which is averaged out in the structure that is given."]}, "run_times": {"this_property": ["Our DFT code, r²SCAN single point with Bader charges (22 atoms, 240 k-points, spin-polarised): 2.5 min on 16 vCPUs (AMD EPYC)."]}}